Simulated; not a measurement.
{"series": "Core levels of the products of the adsorption of the methylaluminium chlorides on Ir(111), with a quarter layer of O in fcc hollows (2×2)", "what_changes": "the number of Cl", "about": "These values are gathered from the members' own records, and the series may have further members that aren't given here. A pair of members is compared in the methods that have both. The methods disagree on it if two put it in opposite orders, each by more than any stated margin, and it's otherwise too close to tell if one is within that margin. Signs are counted likewise. A percentage is null where the mean size is within the margin. Agreement between methods doesn't show that they're right.", "quantities": [{"quantity": "Al 2p3/2 binding energy from the Fermi level, in eV", "methods_and_checks": ["Plane-wave PAW DFT in VASP 6.6.1, as the difference of total energies with and without a core hole, corrected on a surface for the hole's periodic images. Each functional takes the same structure, which r²SCAN+rVV10 in our DFT code relaxed, mostly from a learned potential's proposal. Each element's binding energies are tied to one measured line, so the functionals' agreement on their size shows little, and it's their changes between members that test them. The runs have a frozen core, and on our test molecules r²SCAN's 2p shifts of Al, Si, P and S were on average 6 to 7% larger than all-electron PySCF's, by up to 0.6 eV, and some metals' were off by as large a share or more. A small shift whose initial- and final-state parts nearly cancel can be off by a larger one. A member with unlike atoms of an element gives the sort that its note names. Unless the quantity names an element, that atom can be of another element from one member to the next, as the one that binds comes first. Outside metals each face has its own zero, its vacuum level, so a change of binding energy between faces includes that of their potentials, and spectra wouldn't show it as it stands. Members can differ in their site and coverage, and their own records have the known errors."], "members": [{"member": "AlMe2Cl", "note": "2p3/2 of Al in CH3AlCl, bonded to Cl and C, and to O and 2 Ir of the surface; its sort is unchecked against measurements", "r²SCAN": 73.45, "RPBE": 73.45, "PBEsol": 73.35}, {"member": "AlMeCl2", "note": "2p3/2 of Al in AlCl2, bonded to 2 Cl, and to O and Ir of the surface; its sort is unchecked against measurements", "r²SCAN": 73.28, "RPBE": 73.29, "PBEsol": 73.19}], "agreement": {"margin": 0.1, "all methods": {"on_each_member's_sign": {"agree": 2, "disagree": 0}, "on_each_pair's_order": {"agree": 1, "disagree": 0}}, "RPBE against r²SCAN": {"on_each_member's_sign": {"agree": 2, "disagree": 0}, "on_each_pair's_order": {"agree": 1, "disagree": 0}, "mean_difference": 0.005, "mean_absolute_difference_as_percent_of_the_mean_size": 0.0, "mean_absolute_difference_in_changes_between_members_as_percent_of_their_mean_size": 5.9}, "PBEsol against r²SCAN": {"on_each_member's_sign": {"agree": 2, "disagree": 0}, "on_each_pair's_order": {"agree": 1, "disagree": 0}, "mean_difference": -0.095, "mean_absolute_difference_as_percent_of_the_mean_size": 0.1, "mean_absolute_difference_in_changes_between_members_as_percent_of_their_mean_size": 5.9}}}, {"quantity": "shift of the named atom's line from the free molecule's, in eV", "methods_and_checks": ["Plane-wave PAW DFT in VASP 6.6.1, as the difference of total energies with and without a core hole, corrected on a surface for the hole's periodic images. Each functional takes the same structure, which r²SCAN+rVV10 in our DFT code relaxed, mostly from a learned potential's proposal. Each element's binding energies are tied to one measured line, so the functionals' agreement on their size shows little, and it's their changes between members that test them. The runs have a frozen core, and on our test molecules r²SCAN's 2p shifts of Al, Si, P and S were on average 6 to 7% larger than all-electron PySCF's, by up to 0.6 eV, and some metals' were off by as large a share or more. A small shift whose initial- and final-state parts nearly cancel can be off by a larger one. A member with unlike atoms of an element gives the sort that its note names. Unless the quantity names an element, that atom can be of another element from one member to the next, as the one that binds comes first. Outside metals each face has its own zero, its vacuum level, so a change of binding energy between faces includes that of their potentials, and spectra wouldn't show it as it stands. Members can differ in their site and coverage, and their own records have the known errors."], "members": [{"member": "AlMe2Cl", "note": "2p3/2 of Al in CH3AlCl, bonded to Cl and C, and to O and 2 Ir of the surface; counted from free AlMe2Cl's Al bonded to 2 C and Cl; its sort is unchecked against measurements", "r²SCAN": -1.29, "RPBE": -1.41, "PBEsol": -1.28}, {"member": "AlMeCl2", "note": "2p3/2 of Al in AlCl2, bonded to 2 Cl, and to O and Ir of the surface; counted from free AlMeCl2's Al bonded to C and 2 Cl; its sort is unchecked against measurements", "r²SCAN": -2.55, "RPBE": -2.61, "PBEsol": -2.46}], "agreement": {"margin": 0.1, "all methods": {"on_each_member's_sign": {"agree": 2, "disagree": 0}, "on_each_pair's_order": {"agree": 1, "disagree": 0}}, "RPBE against r²SCAN": {"on_each_member's_sign": {"agree": 2, "disagree": 0}, "on_each_pair's_order": {"agree": 1, "disagree": 0}, "mean_difference": -0.09, "mean_absolute_difference_as_percent_of_the_mean_size": 4.7, "mean_absolute_difference_in_changes_between_members_as_percent_of_their_mean_size": 4.8}, "PBEsol against r²SCAN": {"on_each_member's_sign": {"agree": 2, "disagree": 0}, "on_each_pair's_order": {"agree": 1, "disagree": 0}, "mean_difference": 0.05, "mean_absolute_difference_as_percent_of_the_mean_size": 2.6, "mean_absolute_difference_in_changes_between_members_as_percent_of_their_mean_size": 6.3}}}, {"quantity": "C 1s binding energy from the Fermi level, in eV", "methods_and_checks": ["Plane-wave PAW DFT in VASP 6.6.1, as the difference of total energies with and without a core hole, corrected on a surface for the hole's periodic images. Each functional takes the same structure, which r²SCAN+rVV10 in our DFT code relaxed, mostly from a learned potential's proposal. Each element's binding energies are tied to one measured line, so the functionals' agreement on their size shows little, and it's their changes between members that test them. The runs have a frozen core, and on our test molecules r²SCAN's 2p shifts of Al, Si, P and S were on average 6 to 7% larger than all-electron PySCF's, by up to 0.6 eV, and some metals' were off by as large a share or more. A small shift whose initial- and final-state parts nearly cancel can be off by a larger one. A member with unlike atoms of an element gives the sort that its note names. Unless the quantity names an element, that atom can be of another element from one member to the next, as the one that binds comes first. Outside metals each face has its own zero, its vacuum level, so a change of binding energy between faces includes that of their potentials, and spectra wouldn't show it as it stands. Members can differ in their site and coverage, and their own records have the known errors."], "members": [{"member": "AlMe2Cl", "note": "1s of C in CH3AlCl, bonded to 3 H and Al, and to Ir of the surface; its sort is unchecked against measurements", "r²SCAN": 283.53, "RPBE": 283.64, "PBEsol": 283.66}, {"member": "AlMeCl2", "note": "1s of C in CH3, bonded to 3 H, and to O of the surface; its sort is unchecked against measurements", "r²SCAN": 285.3, "RPBE": 285.33, "PBEsol": 285.24}], "agreement": {"margin": 0.1, "all methods": {"on_each_member's_sign": {"agree": 2, "disagree": 0}, "on_each_pair's_order": {"agree": 1, "disagree": 0}}, "RPBE against r²SCAN": {"on_each_member's_sign": {"agree": 2, "disagree": 0}, "on_each_pair's_order": {"agree": 1, "disagree": 0}, "mean_difference": 0.07, "mean_absolute_difference_as_percent_of_the_mean_size": 0.0, "mean_absolute_difference_in_changes_between_members_as_percent_of_their_mean_size": 4.5}, "PBEsol against r²SCAN": {"on_each_member's_sign": {"agree": 2, "disagree": 0}, "on_each_pair's_order": {"agree": 1, "disagree": 0}, "mean_difference": 0.035, "mean_absolute_difference_as_percent_of_the_mean_size": 0.0, "mean_absolute_difference_in_changes_between_members_as_percent_of_their_mean_size": 10.7}}}, {"quantity": "Cl 2p3/2 binding energy from the Fermi level, in eV", "methods_and_checks": ["Plane-wave PAW DFT in VASP 6.6.1, as the difference of total energies with and without a core hole, corrected on a surface for the hole's periodic images. Each functional takes the same structure, which r²SCAN+rVV10 in our DFT code relaxed, mostly from a learned potential's proposal. Each element's binding energies are tied to one measured line, so the functionals' agreement on their size shows little, and it's their changes between members that test them. The runs have a frozen core, and on our test molecules r²SCAN's 2p shifts of Al, Si, P and S were on average 6 to 7% larger than all-electron PySCF's, by up to 0.6 eV, and some metals' were off by as large a share or more. A small shift whose initial- and final-state parts nearly cancel can be off by a larger one. A member with unlike atoms of an element gives the sort that its note names. Unless the quantity names an element, that atom can be of another element from one member to the next, as the one that binds comes first. Outside metals each face has its own zero, its vacuum level, so a change of binding energy between faces includes that of their potentials, and spectra wouldn't show it as it stands. Members can differ in their site and coverage, and their own records have the known errors."], "members": [{"member": "AlMe2Cl", "note": "2p3/2 of Cl in CH3AlCl, bonded to Al; its sort is unchecked against measurements", "r²SCAN": 198.41, "RPBE": 198.5, "PBEsol": 198.46}, {"member": "AlMeCl2", "note": "2p3/2 of Cl in AlCl2, bonded to Al, and to Ir of the surface; its sort is unchecked against measurements", "r²SCAN": 198.42, "RPBE": 198.49, "PBEsol": 198.5}], "agreement": {"margin": 0.1, "all methods": {"on_each_member's_sign": {"agree": 2, "disagree": 0}, "on_each_pair's_order": {"agree": 0, "disagree": 0, "too_close_to_tell": 1}}, "RPBE against r²SCAN": {"on_each_member's_sign": {"agree": 2, "disagree": 0}, "on_each_pair's_order": {"agree": 0, "disagree": 0, "too_close_to_tell": 1}, "mean_difference": 0.08, "mean_absolute_difference_as_percent_of_the_mean_size": 0.0, "mean_absolute_difference_in_changes_between_members_as_percent_of_their_mean_size": null}, "PBEsol against r²SCAN": {"on_each_member's_sign": {"agree": 2, "disagree": 0}, "on_each_pair's_order": {"agree": 0, "disagree": 0, "too_close_to_tell": 1}, "mean_difference": 0.065, "mean_absolute_difference_as_percent_of_the_mean_size": 0.0, "mean_absolute_difference_in_changes_between_members_as_percent_of_their_mean_size": null}}}, {"quantity": "shift from the substrate's own line, of a surface atom that the species has changed, in eV", "methods_and_checks": ["Plane-wave PAW DFT in VASP 6.6.1, as the difference of total energies with and without a core hole, corrected on a surface for the hole's periodic images. Each functional takes the same structure, which r²SCAN+rVV10 in our DFT code relaxed, mostly from a learned potential's proposal. Each element's binding energies are tied to one measured line, so the functionals' agreement on their size shows little, and it's their changes between members that test them. The runs have a frozen core, and on our test molecules r²SCAN's 2p shifts of Al, Si, P and S were on average 6 to 7% larger than all-electron PySCF's, by up to 0.6 eV, and some metals' were off by as large a share or more. A small shift whose initial- and final-state parts nearly cancel can be off by a larger one. A member with unlike atoms of an element gives the sort that its note names. Unless the quantity names an element, that atom can be of another element from one member to the next, as the one that binds comes first. Outside metals each face has its own zero, its vacuum level, so a change of binding energy between faces includes that of their potentials, and spectra wouldn't show it as it stands. Members can differ in their site and coverage, and their own records have the known errors."], "members": [{"member": "AlMe2Cl", "note": "4f7/2 of surface Ir bonded to 9 Ir, and to C and Al of the species; its sort is unchecked against measurements", "r²SCAN": -0.36, "RPBE": -0.35, "PBEsol": -0.36}, {"member": "AlMeCl2", "note": "4f7/2 of surface Ir bonded to 9 Ir, and to Al of the species; its sort is unchecked against measurements", "r²SCAN": -0.37, "RPBE": -0.36, "PBEsol": -0.37}], "agreement": {"margin": 0.1, "all methods": {"on_each_member's_sign": {"agree": 2, "disagree": 0}, "on_each_pair's_order": {"agree": 0, "disagree": 0, "too_close_to_tell": 1}}, "RPBE against r²SCAN": {"on_each_member's_sign": {"agree": 2, "disagree": 0}, "on_each_pair's_order": {"agree": 0, "disagree": 0, "too_close_to_tell": 1}, "mean_difference": 0.01, "mean_absolute_difference_as_percent_of_the_mean_size": 2.7, "mean_absolute_difference_in_changes_between_members_as_percent_of_their_mean_size": null}, "PBEsol against r²SCAN": {"on_each_member's_sign": {"agree": 2, "disagree": 0}, "on_each_pair's_order": {"agree": 0, "disagree": 0, "too_close_to_tell": 1}, "mean_difference": 0.0, "mean_absolute_difference_as_percent_of_the_mean_size": 0.0, "mean_absolute_difference_in_changes_between_members_as_percent_of_their_mean_size": null}}}]}